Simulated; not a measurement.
{"formula": "BaMgAu2Ga2", "space_group": "P-3m1", "property": "Mössbauer parameters", "of": {"nucleus": "197Au"}, "method": {"name": "r²SCAN", "program": "dft", "known_error": "Those of linear gold(I) were 11 to 38% too small, and those of square-planar gold(III) up to 1.9 mm/s off, most of all where the measured one is near zero."}, "notes": ["Spin–orbit coupling is left out, which can move the gradients at and beside Au. In our tests it moved some heavy elements' by next to nothing, and Bi's in Bi₂Se₃ by over half.", "The line was fitted to shifts from −1.47 to +2.45 mm/s, so one outside that range may be further off."], "structure": {"cell": {"a": 4.493, "c": 7.857}, "sites": [["Ba", "1a", 0, 0, 0], ["Mg", "1b", 0, 0, 0.5], ["Au", "2d", "1/3", "2/3", 0.3282], ["Ga", "2d", "1/3", "2/3", 0.6898]], "relaxed_in": "r²SCAN", "starting_structure": "a calculated one from the Alexandria database"}, "values": {"sites": {"Au": {"isomer_shift_mm_per_s": null, "quadrupole_splitting_mm_per_s": 1.14, "Vzz_1e21_V_per_m2": 10.7, "asymmetry": 0, "Vzz_axis": "along c (towards a neighbouring Ga)"}}}, "ground_state": {"method": "r²SCAN", "program": "dft", "energy_above_hull_meV_per_atom": 0, "magnetic_order": "none"}, "notes_on_the_results": {"notes": ["The parameters are for atoms at rest. Velocities are for the γ ray of 77.3 keV. The splitting has the sign of eQVzz, for the ground level's tabulated quadrupole moment Q of +547 mb (Stone, IAEA, INDC(NDS)-0833, 2021).", "At Au the isomer shift comes out as +4.77 mm/s.", "By Löwdin's projections in the DFT code, Au's d orbitals hold 9.63 electrons, and dxy + dx²−y² − (dxz + dyz)/2 − dz² is −0.03, with z along the axis of Vzz. These counts move charge from anions to cations, so they compare only between sites with like neighbours, and to about 0.03 electron. A positive imbalance makes Vzz more positive, but uneven p orbitals, which aren't counted, often outweigh it.", "The isomer shift is against a source in Pt, from the density at the nucleus by a straight line that is fitted to the measured shifts of 12 sites. It misses those by nearly a fifth of their range, so the shift isn't given as a value."]}, "run_times": {"this_property": ["r²SCAN single point with electric field gradients (6 atoms, 3,564 k-points): 99 s on 4 vCPUs (Intel Xeon).", "r²SCAN single point with electric field gradients on a coarser k-mesh as a check (6 atoms, 1,536 k-points): 47 s on 4 vCPUs (Intel Xeon).", "r²SCAN single point (6 atoms, 847 k-points): 22 s on 4 vCPUs (AMD EPYC).", "Together these used 11 vCPU-minutes."]}}